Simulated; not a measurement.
{"material": "amorphous SiO₂/largely crystalline HfO₂ with an oxide layer of 75% Dy and 25% La", "family": "dipole layers between amorphous silica and largely crystalline hafnia", "design": {"dopant": "La", "codopant": "Dy", "share": 75}, "added_cations_1e14_per_cm2": {"Dy": 5.44, "La": 1.81}, "method": "Learned potentials made this structure. NEP89 quenched the two films, and PET-MAD relaxed them, and then, with every mass set to 25 u, melted the middle of the stack at 5000 K, held it at 3200 K for 4.5 ps, cooled it to 1400 K in 9 ps and then to 100 K, and relaxed it. r²SCAN in our DFT code at 500 eV (PAW, Γ point, dipole correction) then relaxed it for up to 12 steps, towards 0.12 eV/Å. Atoms tagged 0 stayed where the potentials put them, and those tagged 2 moved as one body. The undoped stacks' and crystalline oxides' values were calculated beforehand in our DFT code, with the same PAW files. A threshold shift is the vacuum step of a blank, which is the same stack with a layer of HfO₂, less this stack's. The learned potential is poor for open 4f shells, so it melted Y in place of Dy, and only the DFT relaxation tells the two apart. There Dy is trivalent, with its 4f electrons held in the core, so their levels are left out of the gap.", "check_against_measurements": "This method missed its check: for six elements, differences between mean shifts were 0.32 V off, where 0.25 was allowed and predicting no change gives 0.44. That supports a large change's direction, and not its size. The other quantities are unchecked. Measured with Dy alone, in other stacks: about −0.25 V from a 1 nm cap, of which an unknown share reached the interface (Van Elshocht et al., Journal of Vacuum Science and Technology B 27, 209, 2009).", "limits": "There is no silicon channel, gate metal or fixed charge, and the layer was put at the interface by hand. The potentials have no explicit long-range electrostatics. PET-MAD's energies favour large dipoles more than r²SCAN's do, so it probably exaggerates differences between layers. The slab's free faces can set its gap. The melt's height is fixed by an assumed volume for each oxide, which the added thickness mostly repeats.", "note": "This is one small glass. Its step scatters from glass to glass by 0.6 to 1.2 V, depending on the layer, so only the mean of many is a prediction. A state's shares are as our DFT code divides it among the atoms, and another division would give other shares.", "caution": "Some of these results are doubtful; see the notes after them.", "zero_of_the_shifts": "The blank only adds HfO₂ to HfO₂, which should shift nothing, yet its vacuum step lies 0.26 ± 0.05 V from that of the stack with no layer, for an unknown cause. So the zero of these shifts is unsure by about that much, and those from the blank were mostly more negative than the measured ones.", "threshold_shift_of_all_cells_V": {"mean": -0.403, "standard_error": 0.076, "cells": 128, "mean_from_the_stack_with_no_layer": -0.138}, "r2SCAN": {"vacuum_step_hafnia_less_silica_eV": -3.034, "slab_gap_eV": 2.531, "highest_filled_state_shares": {"Si": 0.02, "O": 0.95, "Hf": 0.0, "Dy": 0.01, "La": 0.02}, "lowest_empty_state_shares": {"Si": 0.0, "O": 0.4, "Hf": 0.6, "Dy": 0.0, "La": 0.0}, "threshold_shift_V": 1.418, "largest_force_left_eV_per_angstrom": 0.11, "dopants": {"Dy": {"effective_coordination_number": 5.31, "oxygen_bond_angstrom": 2.27, "share_of_its_oxygens_on_Si": 0.54, "share_of_its_oxygens_on_Hf": 0.38}, "La": {"effective_coordination_number": 5.48, "oxygen_bond_angstrom": 2.405, "share_of_its_oxygens_on_Si": 0.67, "share_of_its_oxygens_on_Hf": 0.5}}, "Si_O_Si_bridges": 39, "oxygens_on_one_Si": 18, "O_O_bonds": 0}, "structure_from_the_learned_potentials": {"cell_angstrom": [10.5, 10.5, 29.0], "elements": "Si O Si O O O O O O Si O O O O Si Si O Si O Si O O O O Si O Si Si O O Si O O Si Si Si O O O Si O Si O O O Si Si Si Si O O O O O O O O O O O Si Si O O Si O O Si O O O O Hf O O O O O O O O O O O Hf Hf Hf O Hf O O O O O Hf Hf O O Hf O Hf O O O Hf O O O O Hf Hf O O Hf O O O O Hf Hf O O Hf Hf O O Hf O O Hf O O O Hf Hf O O O Hf O Hf O Hf O O Dy La Dy O O O O O Dy O O Dy O O O Dy O Dy La", "tags": "11101010110010101110000110000110000010011010110111100110111000100001110011112122211211121222111221212222121122212221211121121112211112211221222211111111111111111111", "positions_angstrom": [[6.125, 9.745, 10.644], [3.109, 8.823, 17.348], [3.321, 8.792, 15.684], [9.895, 1.526, 6.07], [8.946, 3.21, 12.335], [2.95, 8.216, 5.348], [5.136, 0.454, 10.087], [3.954, 6.67, 8.773], [0.784, 4.662, 12.484], [9.417, 2.111, 16.798], [7.539, 0.433, 5.302], [5.524, 9.154, 5.273], [1.082, 8.029, 11.798], [8.316, 4.594, 7.714], [7.447, 3.244, 11.728], [4.426, 3.384, 8.596], [3.982, 5.091, 12.85], [7.204, 4.698, 8.897], [10.453, 0.712, 10.158], [0.412, 2.685, 6.613], [1.203, 8.597, 7.26], [1.874, 0.763, 8.238], [1.94, 2.366, 6.197], [8.134, 8.111, 11.29], [7.652, 6.612, 11.094], [10.326, 4.081, 6.048], [7.068, 9.426, 5.743], [8.041, 10.284, 8.343], [0.317, 2.795, 8.242], [5.464, 8.459, 9.914], [5.568, 5.382, 13.012], [9.375, 7.399, 7.294], [2.1, 6.208, 6.842], [9.219, 7.242, 5.676], [4.06, 9.236, 6.003], [2.875, 1.327, 7.048], [4.934, 8.795, 15.33], [3.12, 4.274, 8.268], [8.546, 5.795, 5.351], [9.701, 4.69, 12.616], [6.635, 1.849, 11.633], [1.636, 7.568, 6.07], [6.272, 6.372, 11.962], [5.764, 4.244, 8.243], [7.287, 6.189, 9.541], [5.082, 1.729, 11.062], [8.265, 1.59, 6.179], [4.143, 8.239, 9.019], [1.516, 7.657, 10.317], [4.577, 3.041, 10.206], [7.595, 10.137, 9.89], [0.289, 7.352, 5.143], [3.415, 0.221, 6.004], [8.881, 5.658, 11.587], [2.77, 8.605, 9.833], [9.588, 9.929, 8.007], [9.285, 5.184, 14.108], [6.488, 3.988, 12.888], [9.075, 0.953, 18.014], [7.849, 1.303, 7.758], [10.303, 8.498, 8.057], [2.657, 5.803, 8.317], [1.662, 6.173, 9.588], [7.112, 9.356, 7.375], [8.732, 4.411, 6.17], [4.313, 8.902, 7.554], [8.168, 8.371, 5.142], [0.961, 1.678, 9.314], [1.836, 2.467, 10.382], [0.087, 8.172, 9.59], [4.19, 2.051, 7.694], [7.878, 3.098, 5.677], [4.37, 10.0, 18.518], [6.017, 0.709, 18.273], [0.737, 5.965, 20.151], [5.908, 6.049, 18.14], [0.733, 4.246, 23.857], [4.215, 3.195, 19.813], [4.235, 4.247, 23.857], [0.734, 9.496, 23.858], [9.486, 1.837, 21.848], [4.247, 0.688, 20.21], [2.329, 3.223, 14.312], [7.734, 9.495, 23.857], [7.686, 9.901, 18.655], [4.21, 4.627, 18.306], [5.96, 7.309, 19.754], [4.236, 9.495, 23.857], [2.519, 7.247, 19.778], [5.985, 9.812, 22.038], [5.983, 1.839, 21.848], [9.486, 9.812, 22.037], [7.711, 8.458, 20.077], [2.396, 3.396, 18.036], [0.826, 4.765, 18.349], [2.484, 8.345, 23.428], [4.231, 7.055, 23.795], [7.788, 3.204, 19.901], [9.486, 3.096, 23.43], [9.467, 5.99, 18.223], [4.235, 5.68, 22.327], [7.737, 4.246, 23.858], [7.737, 7.054, 23.798], [4.236, 1.805, 23.804], [9.559, 7.427, 19.685], [2.484, 4.564, 22.039], [0.924, 8.416, 19.506], [2.58, 7.498, 15.14], [9.486, 4.56, 22.035], [5.985, 3.095, 23.431], [9.486, 8.344, 23.429], [7.775, 0.683, 20.23], [0.735, 7.054, 23.802], [4.236, 0.433, 22.332], [2.479, 7.091, 21.844], [4.298, 5.933, 20.185], [0.736, 1.805, 23.803], [2.795, 0.807, 18.098], [7.683, 4.715, 18.502], [9.343, 5.934, 15.876], [2.487, 1.843, 21.849], [6.088, 8.689, 18.077], [9.548, 2.088, 19.782], [2.485, 3.097, 23.432], [0.693, 0.741, 20.027], [9.296, 8.807, 18.163], [2.438, 2.07, 19.687], [5.986, 4.563, 22.039], [5.986, 7.088, 21.846], [5.986, 2.131, 19.717], [7.662, 5.948, 20.141], [4.115, 4.375, 16.305], [6.049, 3.476, 18.056], [7.736, 0.43, 22.33], [0.734, 5.682, 22.328], [9.519, 3.402, 17.908], [4.182, 8.489, 19.852], [7.735, 1.804, 23.8], [0.736, 0.432, 22.331], [7.662, 5.055, 16.479], [7.737, 5.679, 22.328], [9.488, 7.088, 21.846], [5.985, 8.345, 23.428], [2.486, 9.816, 22.04], [8.187, 2.32, 15.835], [6.345, 7.215, 16.102], [9.803, 9.573, 11.472], [2.824, 2.085, 15.962], [0.694, 3.28, 19.879], [4.979, 1.756, 15.276], [0.741, 5.24, 16.343], [2.86, 10.289, 15.159], [4.095, 1.617, 12.331], [2.554, 3.427, 12.098], [7.456, 3.747, 10.192], [2.556, 5.96, 18.258], [2.622, 5.33, 14.862], [5.795, 5.744, 14.58], [0.408, 1.616, 16.409], [8.391, 7.623, 15.755], [6.267, 3.482, 15.5], [6.062, 9.784, 12.24], [4.837, 0.144, 13.864], [0.767, 9.972, 17.685]]}, "structure_after_r2SCAN": {"cell_angstrom": [10.5, 10.5, 29.0], "elements": "Si O Si O O O O O O Si O O O O Si Si O Si O Si O O O O Si O Si Si O O Si O O Si Si Si O O O Si O Si O O O Si Si Si Si O O O O O O O O O O O Si Si O O Si O O Si O O O O Hf O O O O O O O O O O O Hf Hf Hf O Hf O O O O O Hf Hf O O Hf O Hf O O O Hf O O O O Hf Hf O O Hf O O O O Hf Hf O O Hf Hf O O Hf O O Hf O O O Hf Hf O O O Hf O Hf O Hf O O Dy La Dy O O O O O Dy O O Dy O O O Dy O Dy La", "tags": "11101010110010101110000110000110000010011010110111100110111000100001110011112122211211121222111221212222121122212221211121121112211112211221222211111111111111111111", "positions_angstrom": [[6.16, 9.742, 10.601], [3.39, 8.866, 17.296], [3.546, 8.878, 15.607], [9.895, 1.526, 6.07], [8.927, 3.225, 12.251], [2.95, 8.216, 5.348], [5.143, 0.453, 10.089], [3.954, 6.67, 8.773], [0.808, 4.568, 12.062], [9.79, 2.278, 16.479], [7.539, 0.433, 5.302], [5.524, 9.154, 5.273], [1.116, 7.97, 11.815], [8.316, 4.594, 7.714], [7.422, 3.273, 11.679], [4.426, 3.384, 8.596], [4.074, 5.269, 12.615], [7.193, 4.715, 8.852], [10.45, 0.753, 10.154], [0.412, 2.685, 6.613], [1.203, 8.597, 7.26], [1.874, 0.763, 8.238], [1.94, 2.366, 6.197], [8.213, 8.147, 11.146], [7.729, 6.667, 10.922], [10.326, 4.081, 6.048], [7.068, 9.426, 5.743], [8.041, 10.284, 8.343], [0.317, 2.795, 8.242], [5.481, 8.463, 9.891], [5.642, 5.524, 12.862], [9.375, 7.399, 7.294], [2.1, 6.208, 6.842], [9.219, 7.242, 5.676], [4.06, 9.236, 6.003], [2.875, 1.327, 7.048], [5.151, 8.907, 15.262], [3.12, 4.274, 8.268], [8.546, 5.795, 5.351], [9.77, 4.677, 12.338], [6.568, 1.9, 11.702], [1.636, 7.568, 6.07], [6.387, 6.477, 11.848], [5.764, 4.244, 8.243], [7.266, 6.226, 9.422], [5.049, 1.728, 11.045], [8.265, 1.59, 6.179], [4.144, 8.238, 9.01], [1.534, 7.641, 10.317], [4.581, 3.061, 10.216], [7.595, 10.195, 9.886], [0.289, 7.352, 5.143], [3.415, 0.221, 6.004], [8.92, 5.657, 11.367], [2.791, 8.599, 9.858], [9.588, 9.929, 8.007], [9.523, 5.245, 13.846], [6.544, 4.111, 12.861], [9.468, 1.125, 17.697], [7.849, 1.303, 7.758], [10.303, 8.498, 8.057], [2.657, 5.803, 8.317], [1.668, 6.162, 9.588], [7.112, 9.356, 7.375], [8.732, 4.411, 6.17], [4.313, 8.902, 7.554], [8.168, 8.371, 5.142], [0.975, 1.678, 9.297], [1.939, 2.408, 10.326], [0.125, 8.185, 9.59], [4.19, 2.051, 7.694], [7.878, 3.098, 5.677], [4.778, 10.175, 18.223], [6.432, 0.864, 17.945], [1.163, 6.166, 19.798], [6.285, 6.206, 17.821], [1.15, 4.435, 23.516], [4.624, 3.347, 19.514], [4.652, 4.436, 23.516], [1.151, 9.685, 23.517], [9.903, 2.026, 21.507], [4.69, 0.856, 19.885], [2.576, 3.49, 14.155], [8.151, 9.684, 23.516], [8.1, 10.057, 18.325], [4.616, 4.77, 18.047], [6.377, 7.484, 19.426], [4.653, 9.684, 23.516], [2.946, 7.485, 19.373], [6.402, 10.002, 21.697], [6.4, 2.028, 21.507], [9.903, 10.001, 21.696], [8.136, 8.644, 19.759], [2.757, 3.557, 17.762], [1.223, 4.963, 18.018], [2.901, 8.534, 23.087], [4.648, 7.244, 23.454], [8.208, 3.393, 19.594], [9.902, 3.284, 23.089], [9.844, 6.16, 17.902], [4.652, 5.869, 21.986], [8.154, 4.435, 23.517], [8.154, 7.243, 23.457], [4.653, 1.994, 23.463], [9.984, 7.613, 19.346], [2.901, 4.753, 21.698], [1.304, 8.614, 19.224], [2.739, 7.663, 15.022], [9.902, 4.748, 21.694], [6.402, 3.284, 23.09], [9.902, 8.533, 23.088], [8.18, 0.861, 19.895], [1.152, 7.242, 23.46], [4.653, 0.622, 21.991], [2.896, 7.28, 21.503], [4.698, 6.118, 19.852], [1.152, 1.994, 23.462], [3.206, 0.974, 17.828], [8.089, 4.891, 18.175], [9.71, 6.096, 15.531], [2.904, 2.032, 21.508], [6.505, 8.84, 17.764], [9.947, 2.276, 19.452], [2.902, 3.286, 23.091], [1.102, 0.933, 19.706], [9.702, 8.965, 17.804], [2.813, 2.25, 19.38], [6.403, 4.752, 21.698], [6.403, 7.277, 21.505], [6.418, 2.286, 19.385], [8.056, 6.122, 19.81], [4.496, 4.367, 16.084], [6.467, 3.632, 17.771], [8.153, 0.619, 21.989], [1.151, 5.871, 21.987], [9.905, 3.575, 17.571], [4.638, 8.683, 19.588], [8.152, 1.993, 23.459], [1.153, 0.621, 21.99], [8.0, 5.253, 16.153], [8.154, 5.868, 21.987], [9.905, 7.277, 21.505], [6.402, 8.534, 23.086], [2.903, 10.005, 21.699], [8.543, 2.464, 15.537], [6.713, 7.362, 15.818], [9.887, 9.587, 11.482], [3.151, 2.301, 15.742], [1.065, 3.476, 19.574], [5.29, 1.833, 15.124], [1.103, 5.426, 16.048], [3.048, 10.387, 15.168], [4.052, 1.593, 12.306], [2.652, 3.545, 11.917], [7.398, 3.767, 10.163], [2.985, 6.114, 17.912], [3.113, 5.512, 14.702], [5.751, 5.959, 14.43], [0.782, 1.785, 16.098], [8.74, 7.773, 15.34], [6.587, 3.56, 15.252], [6.146, 9.759, 12.204], [5.003, 0.214, 13.751], [1.164, 10.183, 17.356]]}, "notes_on_the_results": {"known_limit": "Where our DFT code holds a lanthanide's 4f shell in the core, it uses pslibrary's PAW files with an added f projector. That projector was set by agreement with VASP, so a repeat in VASP isn't wholly independent. "}, "run_times": ["melt and quench of 2 cells with the learned potential PET-MAD, 64 runs (164 atoms): 2,496 to 7,906 s each on 4 vCPUs (AMD EPYC, Intel Xeon).", "r²SCAN relaxation in our DFT code, 128 runs (164 atoms): 144 to 1,318 s each on 16 vCPUs (AMD EPYC, Intel Xeon).", "HSE06 single point in our DFT code, 4 runs (164 atoms): 440 to 667 s each on 16 vCPUs (AMD EPYC)."]}